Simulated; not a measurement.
{"formula": "CaMg8Pd4", "space_group": "I4/mmm", "property": "relaxed structure and formation energy", "method": {"name": "r²SCAN", "program": "dft", "known_error": "On alloys and other crystals with few anions or none in our tests, it missed measured formation enthalpies by 0.05 eV per atom and volumes by 1.5% on average. Its competing phases and elements may have used any of our builds. Put on one zero, their energies agreed within 0.13 meV per atom in nine of ten, but about one magnetic run in fifty ended in another state."}, "notes": ["A learned potential took the relaxation's first steps, and DFT finished it. No distortion of lower symmetry was looked for, except any that an order of spins or orbitals brings, so the crystal may be unstable against one.", "The hull is built from a list of measured and predicted phases of these elements, in the same method. Most of those were relaxed by a learned potential and then loosely by DFT, which in a few left the potential's cell as it was.", "In our tests the cohesive energies of 22 transition metals missed by 0.4 eV per atom on average, and a compound carries its elements' errors in proportion.", "The states at the Fermi level are averaged over about 0.1 eV.", "A label such as Mg1 counts that element's sites, in the structure's order.", "The formation energy is relative to fcc Ca, hcp Mg and fcc Pd (ferromagnetic in r²SCAN, unlike the real metal; the moments lower that metal by about 10 meV per Pd atom).", "Our list of phases has no other structure of this formula, so none was compared."], "structure": {"cell": {"a": 9.388, "c": 5.662}, "sites": [["Ca", "2a", 0, 0, 0], ["Mg", "8i", 0.3349, 0, 0], ["Mg", "8j", 0.2767, 0.5, 0], ["Pd", "8f", 0.25, 0.25, 0.25]], "relaxed_in": "r²SCAN", "before_relaxation": {"source": "a calculated one from the Alexandria database", "space_group": "I4/mmm", "cell": {"a": 9.434, "c": 5.715}, "sites": [["Ca", "2a", 0, 0, 0], ["Mg", "8i", 0.3353, 0, 0], ["Mg", "8j", 0.2775, 0.5, 0], ["Pd", "8f", 0.25, 0.25, 0.25]]}}, "values": {"formation_energy_eV_per_atom": -0.483, "energy_above_hull_meV_per_atom": 29, "cohesive_energy_eV_per_atom": 2.96, "band_gap_eV": 0.0, "states_at_fermi_level_per_eV_per_atom": 0.39, "unenhanced_sommerfeld_coefficient_mJ_per_K2_per_mol_of_atoms": 0.92, "density_g_per_cm3": 4.39, "volume_Å3_per_atom": 19.19, "magnetic_order": "none", "dimensions_of_bonding": 3, "is_polar": false, "nearest_neighbours_Å": {"Mg–Pd": 2.75, "Ca–Mg": 3.14}, "neighbours": {"Ca": "12 Mg (4 at 3.14 and 8 at 3.52 Å) and 8 Pd at 3.61 Å", "Mg1": "4 Pd at 2.85 Å, 9 Mg (4 at 3.02, 1 at 3.10 and 4 at 3.58 Å) and 1 Ca at 3.14 Å", "Mg2": "4 Pd at 2.75 Å, 6 Mg (2 at 2.96 and 4 at 3.02 Å) and 2 Ca at 3.52 Å [distorted icosahedron]", "Pd": "8 Mg (4 at 2.75 and 4 at 2.85 Å), 2 Pd at 2.83 Å and 2 Ca at 3.61 Å [icosahedron]"}, "lowest_mixture_of_other_formulas": [{"formula": "Mg5Pd2", "space_group": "P6_3/mmc", "share_of_atoms": 0.538, "formation_energy_eV_per_atom": -0.468, "structure_is_from": "the Materials Project"}, {"formula": "Mg2Pd", "space_group": "Fd-3m", "share_of_atoms": 0.231, "formation_energy_eV_per_atom": -0.528, "structure_is_from": "the Materials Project"}, {"formula": "CaMgPd", "space_group": "Pnma", "share_of_atoms": 0.231, "formation_energy_eV_per_atom": -0.6, "structure_is_from": "the Materials Project"}], "energy_above_that_mixture_meV_per_atom": 29}, "notes_on_the_results": {"notes": ["The relaxed crystal is itself among the listed phases, one from Alexandria.", "No lower state came from starting with parallel spins."]}, "run_times": {"relaxation_and_ground_state": ["The learned potential PET-MAD, first guess at the structure, which DFT may not use (13 atoms): 12 s on 4 vCPUs (Intel Xeon).", "r²SCAN single point, 5 runs (13 atoms): from 8 s (45 k-points, spin-polarised) to 21 s (160 k-points, spin-polarised, light settings) on 4 vCPUs (AMD EPYC), summing to 71 s.", "r²SCAN relaxation, 2 runs (13 atoms, 4 steps): 6 s (360 k-points) and 16 s (160 k-points) on 16 vCPUs.", "r²SCAN single point with band energies (13 atoms, 180 k-points, bands at 94 k-points): 18 s on 16 vCPUs (Intel Xeon).", "Together these used 16 vCPU-minutes."]}}